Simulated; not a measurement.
{"formula": "SrNbO2N", "space_group": "Ima2", "property": "phonon spectrum", "method": {"name": "harmonic phonons by finite displacements in r²SCAN", "program": "Our DFT code for the forces and phonopy 4.13 for the interpolation, with our own scripts for the force constants and sums", "known_error": "In our tests of r²SCAN, 11 of 136 crystals with a measured structure had an imaginary mode, and in 7 crystals whose lowest mode was at 20i to 73i cm⁻¹, VASP's lay within 9 cm⁻¹ of it."}, "notes": ["The force constants are from frozen waves at 5 distinct wavevectors, on a superlattice that is at least 11 Å across.", "The LO–TO splitting is from Born charges and ε∞ found by perturbation theory in our DFT code with r²SCAN.", "The optical frequencies at Γ are without the shift of the longitudinal modes.", "The zone's boundary is listed only where a wave doubles the cell.", "The dispersion's lines are in the reciprocal axes of the conventional cell, and run from Γ up to the wave that doubles the primitive cell. A point with * is interpolated, which is least sure for the lowest branches, and can make a real mode imaginary. At ζ = 0 the longitudinal modes have their shift for that direction.", "A negative frequency is an imaginary one.", "Wavevectors q are in the reciprocal axes of the conventional cell."], "caution": "Some of these results are doubtful; see the notes after them.", "structure": {"cell": {"a": 5.705, "b": 5.731, "c": 8.059}, "sites": [["Sr", "4b", 0.25, 0.2464, 0], ["Nb", "4b", 0.25, 0.7353, 0.2469], ["O", "4a", 0, 0, 0.1993], ["O", "4b", 0.25, 0.6947, 0.9823], ["N", "4a", 0, 0, 0.7576]], "relaxed_in": "r²SCAN", "starting_structure": "a calculated one from the Open Quantum Materials Database"}, "values": {"has_imaginary_modes": true, "most_imaginary_frequency_cm-1": -243, "most_imaginary_at": "Γ", "highest_frequency_cm-1": 976, "optical_frequencies_at_gamma_cm-1": [-243, 58, 118, 120, 138, 142, 142, 144, 149, 174, 193, 245, 253, 254, 291, 305, 337, 344, 421, 427, 429, 460, 511, 530, 570, 579, 942], "highest_longitudinal_frequency_at_gamma_cm-1": 976, "frequencies_at_zone_boundary_cm-1": {"q = (0, 0, 1)": [-194, 70, 92, 98, 107, 126, 129, 151, 154, 156, 172, 224, 229, 236, 276, 282, 288, 330, 331, 338, 398, 405, 439, 462, 469, 511, 523, 532, 785, 936], "q = (1/2, 1/2, 0)": [35, 44, 96, 103, 109, 110, 116, 128, 135, 174, 175, 236, 241, 252, 282, 300, 317, 323, 355, 364, 377, 406, 417, 453, 454, 478, 553, 608, 879, 888], "q = (0, 1/2, 1/2)": [61, 84, 102, 102, 118, 121, 135, 160, 186, 191, 194, 196, 215, 236, 256, 258, 269, 294, 337, 366, 371, 398, 448, 469, 488, 538, 538, 576, 758, 965], "q = (1/2, 0, 1/2)": [84, 84, 106, 106, 123, 123, 162, 162, 200, 200, 232, 232, 245, 245, 254, 254, 276, 276, 361, 361, 382, 382, 442, 442, 502, 502, 588, 588, 895, 895]}, "dispersion_cm-1": {"(ζ, 0, 0)": {"ζ = 0": [0, 0, 0, 58, 117, 118, 138, 142, 142, 142, 149, 174, 193, 245, 253, 253, 291, 305, 337, 344, 364, 421, 429, 446, 460, 511, 570, 579, 826, 942], "ζ = 1/2*": [79, 92, 100, 114, 115, 132, 151, 169, 171, 202, 211, 226, 244, 245, 257, 271, 279, 314, 317, 324, 399, 400, 419, 434, 487, 490, 563, 589, 883, 887], "ζ = 1": [-194, 70, 92, 98, 107, 126, 129, 151, 154, 156, 172, 224, 229, 236, 276, 282, 288, 330, 331, 338, 398, 405, 439, 462, 469, 511, 523, 532, 785, 936]}, "(0, ζ, 0)": {"ζ = 0": [-243, 0, 0, 0, 58, 120, 137, 138, 142, 144, 149, 165, 193, 245, 253, 254, 290, 303, 337, 344, 421, 427, 427, 429, 481, 530, 534, 570, 734, 976], "ζ = 1/2*": [-43, 84, 88, 97, 113, 126, 134, 147, 152, 166, 186, 202, 224, 225, 256, 257, 292, 293, 312, 346, 383, 405, 443, 445, 487, 533, 533, 544, 752, 959], "ζ = 1": [-194, 70, 92, 98, 107, 126, 129, 151, 154, 156, 172, 224, 229, 236, 276, 282, 288, 330, 331, 338, 398, 405, 439, 462, 469, 511, 523, 532, 785, 936]}, "(0, 0, ζ)": {"ζ = 0": [-243, 0, 0, 0, 58, 118, 120, 138, 142, 144, 149, 157, 174, 200, 253, 254, 291, 305, 336, 337, 415, 421, 427, 457, 460, 511, 530, 579, 755, 942], "ζ = 1/2*": [-192, 74, 76, 116, 120, 121, 138, 140, 150, 160, 170, 196, 204, 238, 239, 268, 268, 315, 339, 339, 411, 418, 458, 462, 472, 519, 533, 568, 785, 950], "ζ = 1": [-194, 70, 92, 98, 107, 126, 129, 151, 154, 156, 172, 224, 229, 236, 276, 282, 288, 330, 331, 338, 398, 405, 439, 462, 469, 511, 523, 532, 785, 936]}}, "density_of_states": {"bin_width_cm-1": 50, "percent_of_modes": [1, 7, 16, 10, 11, 10, 9, 6, 6, 7, 3, 5, 0, 0, 0, 1, 1, 1, 2, 1], "percent_imaginary": 1.4}, "mean_frequency_cm-1": null, "zero_point_energy_meV_per_atom": null, "vibrational_entropy_J_per_K_mol_atoms": null, "isochoric_heat_capacity_J_per_K_mol_atoms": null}, "ground_state": {"method": "r²SCAN", "program": "our DFT code", "energy_above_hull_meV_per_atom": 10, "magnetic_order": "none"}, "notes_on_the_results": {"notes": ["There are imaginary modes at 2 of the 5 wavevectors that were calculated. The lowest calculated mode is 243i cm⁻¹ at Γ. It has 36% of its kinetic energy on O, 33% on Nb and 32% on N, and moves the atoms mostly along a. N moves furthest. So the crystal would distort at 0 K, unless zero-point motion prevents it. Heat can make such a structure stable, which harmonic phonons can't show.", "The sums over the modes don't count as values, since they need every mode to be real. With every imaginary mode, which is 1.4% of all, taken as a real one of the same size, the sums over the zone give a mean frequency of 315 cm⁻¹, a zero-point energy of 58.7 meV per atom, and at 298 K an entropy of 22.9 and a heat capacity of 20.1 J/(K·mol of atoms). The lowest gap in the spectrum runs from 608 to 734 cm⁻¹.", "The remaining notes are on the crystal's structure and ground state.", "The crystal's relaxation began in space group C2 with 10 atoms in the primitive cell, and ended within 0.03 Å of the higher symmetry of space group Ima2.", "The crystal lies 10 meV per atom above another structure of this formula, one from OQMD in space group Ima2 too but with its atoms arranged differently.", "At its size, the gap in r²SCAN is typically 20 to 40% too narrow, by our tests, and can be under half the real one."]}, "run_times": {"this_property": ["Our DFT code, r²SCAN single point (10 atoms, 8×8×8 k-mesh): 25 s on 4 vCPUs (AMD EPYC).", "Our DFT code, r²SCAN single point, 78 runs: from 11 s (10 atoms, 8×8×8 k-mesh) to 33 s (20 atoms, 256 k-points) on 16 vCPUs (AMD EPYC), summing to 29 min.", "Our DFT code, r²SCAN DFPT permittivity and Born charges with their ground state (10 atoms, 192 k-points, 600-point k-mesh for the density and further k-points of its own for the field's response): 59 s on 16 vCPUs (AMD EPYC).", "phonopy, phonon spectrum and thermal properties from given force constants (10 atoms): 3 s on 4 vCPUs (AMD EPYC).", "phonopy, phonon density of states from given force constants (10 atoms): 2 s on 4 vCPUs (AMD EPYC).", "phonopy, phonon dispersion from given force constants (10 atoms): 2 s on 4 vCPUs (AMD EPYC).", "Together these used 8.0 vCPU-hours."]}}